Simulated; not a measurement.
{"formula": "Ni2Rh", "space_group": "Cmcm", "property": "Bader charges", "method": {"name": "r²SCAN, with Bader's analysis of the density", "program": "our DFT code", "known_error": "In our tests on over 100 crystals, our DFT code's and VASP's mean charges of an element differed by 0.01 e in the median, and by about 0.3 e at most, in perchlorates, where our DFT code's match a calculation with all the electrons."}, "notes": ["A Bader charge is not an oxidation state: in a salt it's usually smaller, and in an alloy it also counts how the atoms share the space.", "Our own script averages the atoms' charges, and gives any maximum of the density on a bond between two like atoms of a non-metal or metalloid to those atoms.", "Electrons between the atoms, as in an electride, count as an atom's unless the density has a maximum there.", "The remaining notes are on the crystal's structure and ground state.", "r²SCAN can give a metal moments that are too large, or that the real one lacks, and can choose the wrong order."], "caution": "The crystal's structure or ground state is in some doubt; see the notes after the results.", "values": {"mean_charges_e": {"Ni": 0.13, "Rh": -0.26}, "mean_basin_volumes_Å3": {"Ni": 10.6, "Rh": 14.4}}, "structure": {"cell": {"a": 3.605, "b": 10.893, "c": 3.624}, "sites": [["Ni", "4c", 0, 0.0841, 0.25], ["Ni", "4c", 0, 0.752, 0.25], ["Rh", "4c", 0, 0.4123, 0.25]], "relaxed_in": "r²SCAN", "starting_structure": "a calculated one from the Alexandria database"}, "ground_state": {"method": "r²SCAN", "program": "our DFT code", "energy_above_hull_meV_per_atom": 8, "magnetic_order": "ferromagnetic"}, "notes_on_the_results": {"notes": ["The remaining notes are on the crystal's structure and ground state.", "The ground state leaves out spin–orbit coupling, which is strong on Rh, and can change or remove the moments, and with them the order and any gap."]}, "run_times": {"this_property": ["Our DFT code, r²SCAN single point with Bader charges (6 atoms, 1,200 k-points, spin-polarised): 1.8 min on 4 vCPUs (Intel Xeon)."]}}